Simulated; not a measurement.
{"formula": "CaMgPtGa", "space_group": "Cmc2_1", "property": "orbital make-up of the electronic states", "method": {"name": "r²SCAN, with Löwdin's projections of the states", "program": "our DFT code", "known_error": "In our tests on 61 crystals, our DFT code and VASP agreed within 0.05 eV on a centre and 1 point on a share nine times in ten, but another choice of orbitals often changes a share by 10 to 60% of itself, and typically moves a centre by 0.1 eV, or by 0.3 for an early metal's d and 0.7 for a metal's p."}, "notes": ["Our DFT code projects the states on free atoms' orbitals, made orthogonal by Löwdin's method, and our own script averages over energy, so counts and shares are approximate.", "A shell's centre is the mean energy of the middle 80% of its filled states, over all its element's atoms, and its marks are the means around their 10% and 90% points. Its count includes its share of the bonds, so a formally empty shell has one too.", "Energies are from the Fermi level, and states are counted down to −12 eV, or −17 for Ga 4s and Ga 4p. A shell may have gaps between its marks, so its centre is a mean and needn't be a level. Weight in a distant band can pull a mark far out, and the centre too.", "Densities of states are of both spins, and are converged to about 5%, except beside narrow peaks and in dips. Those at the Fermi level are averaged over about 0.1 eV, so beside a steep edge they take in its tail.", "The rest of the states lies in shells that aren't named, such as most elements' outer s, or in no orbital, as between the atoms. Most metals' empty p shells aren't projected on, so their neighbours' counts and shares take in part of that weight.", "The empty d shell of Ca is projected on for the shares, and not for the counts.", "The d shell of Ca is wide enough to take in part of the neighbours' states, so its weight at the Fermi level can be too high.", "These states are calculated without spin–orbit coupling, which would split Pt 5d."], "values": {"filled_shells": {"Pt 5d": {"electrons_per_atom": 9.3, "centre_eV": -3.48, "lower_mark_eV": -4.4, "upper_mark_eV": -2.3}, "Ga 4s": {"electrons_per_atom": 1.5, "centre_eV": -6.36, "lower_mark_eV": -8.2, "upper_mark_eV": -1.8}, "Ga 4p": {"electrons_per_atom": 3.0, "centre_eV": -2.49, "lower_mark_eV": -5.0, "upper_mark_eV": -0.3}}, "states_at_the_fermi_level_per_eV_per_atom": 0.39, "mean_states_per_eV_per_atom_in_ranges_from_the_fermi_level": {"−1.5 to 0 eV": 0.43, "−0.3 to 0 eV": 0.41, "0 to 0.3 eV": 0.4, "0 to 1.5 eV": 0.39}, "shares_at_the_fermi_level_percent": {"Ga 4p": 42, "Ca 3d": 20, "Pt 5d": 12, "Ga 4s": 3, "the rest": 23}, "states_at_the_fermi_level_per_eV_per_atom_of_its_element": {"Ca 3d": 0.32, "Pt 5d": 0.18, "Ga 4s": 0.04, "Ga 4p": 0.65}}, "structure": {"cell": {"a": 4.285, "b": 10.18, "c": 7.557}, "sites": [["Ca", "4a", 0, 0.0645, 0], ["Mg", "4a", 0, 0.3477, 0.1795], ["Pt", "4a", 0, 0.2182, 0.4844], ["Ga", "4a", 0, 0.3403, 0.7917]], "relaxed_in": "r²SCAN", "starting_structure": "a calculated one from the Open Quantum Materials Database"}, "ground_state": {"method": "r²SCAN", "program": "our DFT code", "energy_above_hull_meV_per_atom": 15, "magnetic_order": "none"}, "notes_on_the_results": {"notes": ["Within 1.5 eV of the Fermi level the density of states, per eV and atom and averaged over about 0.1 eV, is highest (0.61) at −0.45 eV. Within 1.5 eV of the Fermi level it is lowest (0.31) at the upper end of that range."]}, "run_times": {"this_property": ["Our DFT code, r²SCAN single point with density of states, 2 runs (8 atoms, 405 k-points, 2,601-point k-mesh for the density of states): 39 to 43 s each on 16 vCPUs (AMD EPYC).", "Of these, the runs added for the analysis of the shells (methods run: r²SCAN) used 11 vCPU-minutes.", "Of these, the runs added for the analysis of the Fermi level (methods run: r²SCAN) used 10 vCPU-minutes.", "A calculation may also rest on runs that weren't added for it."]}}